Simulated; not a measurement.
{"material": "Ru(0001) on Ta₂O₅(100) (B-type pentoxide structure)", "family": "metal films on oxides and halides", "design": {"metal": "Ru(0001)", "substrate": "Ta2O5(100)"}, "interface": "Ru(0001) on Ta₂O₅(100) (B-type pentoxide structure)", "metal_structure": "hcp", "model": "A clean film on a clean face, at 0 K. It is strained to a common cell with at least six of its atoms to a layer, and never to a smaller one or a multiple of that, even where the two lattices match, so it usually meets the face at many different sites. The work of adhesion is the work to part them, or twice the metal's surface energy if that is less. The contact angle follows from it by the Young–Dupré equation.", "method": "r²SCAN+rVV10 with PAW at 450 eV, in the DFT code. The learned potential PET-MAD searched for the face's reconstruction and the film's placing, and DFT relaxed the lowest that it found, with the ceramic's lower half held and the film's outer layers rigid. There is no dipole correction. Each material's crystal and surface energy, and an insulator's band edges, were calculated once beforehand, and aren't among this design's timed runs.", "check_against_measurements": {"summary": "The work of adhesion was compared with published wetting, mostly read at second hand (Harding 1970, Ogino 1973, Li 1992, Gladkikh 2015, and others). Nearly all is of liquid drops, whose works were divided by 0.78, the median ratio of the liquids' measured tensions to the calculated surface energies. On 46 pairs, changes were 0.73 J/m² off, against 0.84 for predicting none, but changes of substrate alone were no better than predicting none, and Fe, Co and Ni on silica came out about 1 J/m² too low. So the least change is supported only for a change of metal. A single contact angle, fitted to all pairs, does better, at 0.60. Pairs that reacted in the laboratory were left out, though some are allowed here, such as Ti on MgO. The angle was not scored, and the height and the barrier are unchecked. Three pairs that were found later, on Y₂O₃ and BaTiO₃, were missed by 0.4 to 0.6 J/m², and leave those figures nearly as they are. Only 16 of the listed crystals were compared, so the rest are unchecked, as are films of Sb, Bi and compounds.", "properties": {"work of adhesion": {"bar": "missed, with an error in a change of 0.73 J/m² where at most 0.45 was allowed, and 73% of signs right where 80% were needed", "least_change_taken_as_resolved": "0.8 J/m²"}}, "failed": {"a work of adhesion's change between two substrates": "an error in a change of 0.68 J/m², against a bar of 0.45 and 0.60 for predicting no change"}}, "warnings": ["There is no Hubbard U, and no spin unless the metal is a magnet, so electrons that pass to the oxide's cations are poorly described."], "work_of_adhesion_J_per_m2": 1.38, "work_to_part_J_per_m2": 1.38, "work_to_part_before_sides_relax_J_per_m2": 2.03, "work_to_part_by_PET_MAD_J_per_m2": 0.77, "contact_angle_degrees": 125, "metal_surface_energy_J_per_m2": 3.24, "ceramic_surface_energy_mean_of_both_faces_J_per_m2": 1.26, "first_layer_above_highest_ceramic_atom_angstrom": 1.93, "first_layer_to_nearest_ceramic_atom": {"Ru–O": {"least_angstrom": 2.08, "mean_angstrom": 2.48}, "Ru–Ta": {"least_angstrom": 2.79, "mean_angstrom": 3.08}}, "in_the_top_angstrom_of_a_cell_of_the_bare_face": "4 O and 2 Ta", "area_angstrom2": 80.1, "film_principal_strains": [0.0323, -0.0511], "angle_as_laid_between_film_shortest_in_plane_bond_and_face_shortest_repeat_degrees": 9.2, "k_mesh": [4, 3, 1], "electron_barrier_with_HSE06_edges_eV": 1.16, "ceramic_HSE06_gap_on_its_mesh_eV": 4.79, "barrier_range_over_the_middle_atoms_eV": 0.32, "barrier_definition": "The bulk's HSE06 conduction edge, lined up on the electrostatic potential at the slab's middle atoms, less the slab's r²SCAN+rVV10 Fermi level. The range is the span of those atoms' line-ups. That span is between single sites of a thin, relaxed slab, and isn't the mean's error. In 173 test designs the innermost atoms alone moved the mean by at most about 0.25 eV.", "bulk_HSE06_and_r2SCAN_edges_seconds_on_16_CPUs": 100, "crystals": ["Ta₂O₅ is indexed in C2/c, with a = 12.782 Å, b = 4.846 Å, c = 5.512 Å, β = 104.2°, as DFT relaxed it. It started from the Crystallography Open Database's entry 1528678, of Nb2O5, which PET-MAD relaxed first."], "structure_relaxed_by_PET_MAD": {"cell_angstrom": [[4.846, 5.512, 0.0], [-9.691, 5.512, 0.0], [0.0, 0.0, 30.757]], "elements": ["O", "O", "O", "O", "O", "O", "Ta", "Ta", "Ta", "Ta", "Ta", "Ta", "O", "O", "O", "O", "O", "O", "O", "O", "O", "O", "O", "O", "O", "O", "O", "O", "O", "O", "Ta", "Ta", "Ta", "Ta", "Ta", "Ta", "O", "O", "O", "O", "O", "O", "O", "O", "O", "O", "O", "O", "Ta", "Ta", "Ta", "Ta", "Ta", "Ta", "O", "O", "O", "O", "O", "O", "O", "O", "O", "O", "O", "O", "O", "O", "O", "O", "O", "O", "Ta", "Ta", "Ta", "Ta", "Ta", "Ta", "O", "O", "O", "O", "O", "O", "Ru", "Ru", "Ru", "Ru", "Ru", "Ru", "Ru", "Ru", "Ru", "Ru", "Ru", "Ru", "Ru", "Ru", "Ru", "Ru", "Ru", "Ru", "Ru", "Ru", "Ru", "Ru", "Ru", "Ru", "Ru", "Ru", "Ru", "Ru", "Ru", "Ru", "Ru", "Ru", "Ru", "Ru", "Ru", "Ru", "Ru", "Ru", "Ru", "Ru", "Ru", "Ru", "Ru", "Ru", "Ru", "Ru", "Ru", "Ru", "Ru", "Ru", "Ru", "Ru"], "positions_angstrom": [[-4.699, 5.942, 5.5], [0.146, 0.429, 5.5], [0.146, 5.942, 5.5], [-4.989, 3.185, 5.5], [-4.989, 8.697, 5.5], [-0.143, 3.185, 5.5], [-3.766, 9.945, 6.303], [1.08, 4.433, 6.303], [-3.766, 4.433, 6.303], [-1.078, 7.189, 6.302], [-5.924, 7.189, 6.302], [-1.078, 1.677, 6.302], [-2.555, 8.439, 6.341], [2.29, 2.927, 6.341], [-2.555, 2.927, 6.341], [-7.133, 5.682, 6.339], [2.558, 5.682, 6.339], [-2.287, 5.682, 6.339], [-4.359, 10.042, 8.094], [0.487, 4.53, 8.094], [-4.359, 4.53, 8.094], [-0.487, 7.285, 8.094], [-5.333, 7.285, 8.094], [-0.487, 1.773, 8.094], [-2.145, 9.157, 9.439], [2.701, 3.645, 9.439], [-2.145, 3.645, 9.439], [-2.701, 6.401, 9.439], [-7.547, 6.401, 9.439], [2.145, 6.401, 9.439], [-1.196, 7.629, 9.828], [-6.042, 7.629, 9.828], [-1.196, 2.117, 9.828], [-8.495, 4.873, 9.827], [1.196, 4.873, 9.827], [-3.649, 4.873, 9.827], [-0.35, 5.832, 10.637], [-5.196, 5.832, 10.637], [-0.35, 0.32, 10.637], [-4.496, 8.588, 10.637], [0.35, 3.076, 10.637], [-4.496, 3.076, 10.637], [-2.068, 7.53, 11.789], [-6.918, 7.511, 11.766], [-2.077, 1.994, 11.78], [-7.612, 4.764, 11.794], [2.066, 4.761, 11.772], [-2.779, 4.754, 11.771], [-1.224, 5.697, 12.527], [-6.042, 5.709, 12.522], [3.627, 5.697, 12.533], [-3.617, 8.48, 12.579], [1.204, 2.936, 12.506], [-3.638, 2.937, 12.538], [-5.136, 4.176, 12.976], [-5.142, 9.675, 12.94], [-0.298, 4.173, 12.958], [-4.531, 6.938, 12.953], [0.287, 1.411, 12.952], [0.281, 6.922, 12.971], [-3.081, 8.857, 14.434], [1.9, 3.297, 14.274], [-2.941, 3.276, 14.311], [-1.963, 6.064, 14.298], [-6.668, 6.168, 14.307], [3.026, 5.983, 14.349], [-4.52, 10.657, 16.492], [0.28, 5.1, 15.806], [-4.459, 5.189, 15.816], [-0.311, 7.884, 15.792], [-5.074, 7.956, 16.456], [-0.364, 2.31, 15.863], [-3.468, 9.046, 16.281], [1.196, 3.396, 16.0], [-3.589, 3.489, 16.064], [-1.21, 6.223, 16.003], [-6.008, 6.305, 16.06], [3.509, 6.175, 16.154], [-2.578, 7.377, 16.947], [-7.608, 7.316, 16.719], [-2.866, 1.672, 16.755], [-6.789, 4.698, 16.79], [2.675, 4.481, 16.748], [-2.077, 4.481, 16.778], [-1.615, 10.859, 18.822], [-2.698, 8.352, 18.912], [0.974, 11.381, 18.939], [-3.072, 13.068, 18.8], [-4.261, 10.552, 18.809], [-0.434, 13.503, 18.792], [-5.649, 12.734, 18.922], [-6.848, 10.106, 18.829], [-7.138, 14.902, 18.837], [-8.248, 12.323, 18.815], [-4.585, 15.206, 18.909], [-9.775, 14.354, 18.907], [-10.87, 11.843, 18.965], [-1.664, 12.522, 20.902], [-2.825, 9.971, 20.939], [0.93, 12.968, 20.963], [-3.159, 14.628, 20.933], [-4.255, 12.112, 20.942], [-5.414, 9.55, 20.904], [-5.77, 14.244, 20.99], [-6.886, 11.671, 20.928], [-7.271, 16.331, 20.996], [-8.359, 13.808, 20.934], [-9.465, 11.275, 20.962], [-0.201, 10.395, 20.954], [-10.968, 13.396, 21.029], [-1.578, 10.982, 23.129], [-2.696, 8.438, 23.129], [1.031, 11.406, 23.129], [-3.069, 13.102, 23.129], [-4.187, 10.558, 23.129], [-0.46, 13.526, 23.129], [-5.678, 12.678, 23.129], [-6.797, 10.134, 23.129], [-7.169, 14.798, 23.129], [-8.288, 12.254, 23.129], [-4.56, 15.222, 23.129], [-9.779, 14.374, 23.129], [-10.897, 11.83, 23.129], [-1.702, 12.537, 25.257], [-2.821, 9.992, 25.257], [0.907, 12.961, 25.257], [-3.194, 14.657, 25.257], [-4.312, 12.113, 25.257], [-5.43, 9.568, 25.257], [-5.803, 14.233, 25.257], [-6.921, 11.689, 25.257], [-7.294, 16.353, 25.257], [-8.412, 13.809, 25.257], [-9.53, 11.265, 25.257], [-0.212, 10.417, 25.257], [-11.021, 13.385, 25.257]]}, "structure_relaxed_by_DFT": {"cell_angstrom": [[4.846, 5.512, 0.0], [-9.691, 5.512, 0.0], [0.0, 0.0, 30.757]], "elements": ["O", "O", "O", "O", "O", "O", "Ta", "Ta", "Ta", "Ta", "Ta", "Ta", "O", "O", "O", "O", "O", "O", "O", "O", "O", "O", "O", "O", "O", "O", "O", "O", "O", "O", "Ta", "Ta", "Ta", "Ta", "Ta", "Ta", "O", "O", "O", "O", "O", "O", "O", "O", "O", "O", "O", "O", "Ta", "Ta", "Ta", "Ta", "Ta", "Ta", "O", "O", "O", "O", "O", "O", "O", "O", "O", "O", "O", "O", "O", "O", "O", "O", "O", "O", "Ta", "Ta", "Ta", "Ta", "Ta", "Ta", "O", "O", "O", "O", "O", "O", "Ru", "Ru", "Ru", "Ru", "Ru", "Ru", "Ru", "Ru", "Ru", "Ru", "Ru", "Ru", "Ru", "Ru", "Ru", "Ru", "Ru", "Ru", "Ru", "Ru", "Ru", "Ru", "Ru", "Ru", "Ru", "Ru", "Ru", "Ru", "Ru", "Ru", "Ru", "Ru", "Ru", "Ru", "Ru", "Ru", "Ru", "Ru", "Ru", "Ru", "Ru", "Ru", "Ru", "Ru", "Ru", "Ru", "Ru", "Ru", "Ru", "Ru", "Ru", "Ru"], "positions_angstrom": [[-4.699, 5.942, 5.5], [0.146, 0.429, 5.5], [0.146, 5.942, 5.5], [-4.989, 3.185, 5.5], [-4.989, 8.697, 5.5], [-0.143, 3.185, 5.5], [-3.766, 9.945, 6.303], [1.08, 4.433, 6.303], [-3.766, 4.433, 6.303], [-1.078, 7.189, 6.302], [-5.924, 7.189, 6.302], [-1.078, 1.677, 6.302], [-2.555, 8.439, 6.341], [2.29, 2.927, 6.341], [-2.555, 2.927, 6.341], [-7.133, 5.682, 6.339], [2.558, 5.682, 6.339], [-2.287, 5.682, 6.339], [-4.359, 10.042, 8.094], [0.487, 4.53, 8.094], [-4.359, 4.53, 8.094], [-0.487, 7.285, 8.094], [-5.333, 7.285, 8.094], [-0.487, 1.773, 8.094], [-2.145, 9.157, 9.439], [2.701, 3.645, 9.439], [-2.145, 3.645, 9.439], [-2.701, 6.401, 9.439], [-7.547, 6.401, 9.439], [2.145, 6.401, 9.439], [-1.196, 7.629, 9.828], [-6.042, 7.629, 9.828], [-1.196, 2.117, 9.828], [-8.495, 4.873, 9.827], [1.196, 4.873, 9.827], [-3.649, 4.873, 9.827], [-0.35, 5.832, 10.637], [-5.196, 5.832, 10.637], [-0.35, 0.32, 10.637], [-4.496, 8.588, 10.637], [0.35, 3.076, 10.637], [-4.496, 3.076, 10.637], [-2.078, 7.526, 11.761], [-6.914, 7.52, 11.736], [-2.076, 2.001, 11.756], [-7.619, 4.767, 11.756], [2.071, 4.766, 11.747], [-2.785, 4.763, 11.75], [-1.254, 5.721, 12.595], [-6.068, 5.719, 12.531], [3.61, 5.722, 12.575], [-3.627, 8.483, 12.559], [1.215, 2.963, 12.529], [-3.627, 2.952, 12.552], [-5.141, 4.193, 12.953], [-5.133, 9.693, 12.938], [-0.284, 4.191, 12.951], [-4.553, 6.951, 12.961], [0.288, 1.426, 12.934], [0.264, 6.942, 12.954], [-2.998, 8.883, 14.338], [1.963, 3.294, 14.251], [-2.925, 3.289, 14.277], [-1.969, 6.045, 14.32], [-6.743, 6.157, 14.27], [2.987, 5.999, 14.331], [-4.51, 10.687, 16.447], [0.312, 5.141, 15.704], [-4.456, 5.272, 15.74], [-0.361, 7.955, 15.689], [-5.096, 8.045, 16.374], [-0.362, 2.326, 15.69], [-3.45, 9.096, 16.162], [1.148, 3.421, 15.96], [-3.636, 3.553, 16.036], [-1.132, 6.274, 16.063], [-5.998, 6.374, 15.998], [3.517, 6.219, 16.176], [-2.664, 7.43, 16.832], [-7.613, 7.346, 16.656], [-2.897, 1.73, 16.663], [-6.799, 4.748, 16.707], [2.683, 4.504, 16.676], [-2.085, 4.479, 16.688], [-1.563, 10.886, 18.701], [-2.659, 8.359, 18.779], [1.055, 11.416, 18.801], [-3.037, 13.103, 18.714], [-4.216, 10.576, 18.733], [-0.413, 13.538, 18.703], [-5.615, 12.745, 18.808], [-6.822, 10.126, 18.743], [-7.106, 14.894, 18.741], [-8.208, 12.352, 18.71], [-4.558, 15.208, 18.804], [-9.74, 14.375, 18.796], [-10.806, 11.85, 18.853], [-1.625, 12.543, 20.812], [-2.768, 9.995, 20.842], [0.964, 12.976, 20.826], [-3.126, 14.657, 20.831], [-4.231, 12.123, 20.823], [-5.372, 9.57, 20.796], [-5.72, 14.252, 20.886], [-6.834, 11.708, 20.828], [-7.222, 16.375, 20.876], [-8.34, 13.828, 20.834], [-9.438, 11.29, 20.858], [-0.145, 10.43, 20.814], [-10.936, 13.41, 20.911], [-1.536, 10.998, 22.983], [-2.654, 8.454, 22.983], [1.073, 11.422, 22.983], [-3.027, 13.118, 22.983], [-4.146, 10.574, 22.983], [-0.418, 13.542, 22.983], [-5.636, 12.694, 22.983], [-6.755, 10.15, 22.983], [-7.128, 14.814, 22.983], [-8.246, 12.27, 22.983], [-4.518, 15.238, 22.983], [-9.737, 14.39, 22.983], [-10.855, 11.846, 22.983], [-1.661, 12.553, 25.111], [-2.779, 10.009, 25.111], [0.949, 12.977, 25.111], [-3.152, 14.673, 25.111], [-4.27, 12.129, 25.111], [-5.388, 9.585, 25.111], [-5.761, 14.249, 25.111], [-6.879, 11.705, 25.111], [-7.252, 16.369, 25.111], [-8.37, 13.825, 25.111], [-9.488, 11.281, 25.111], [-0.17, 10.433, 25.111], [-10.979, 13.401, 25.111]]}, "run_times": ["search of a film's placings with PET-MAD (136 atoms): 103 s on 16 vCPUs (AMD EPYC).", "r²SCAN+rVV10 relaxation of a slab, 5 runs (52 to 136 atoms): 42 to 591 s each on 16 vCPUs (AMD EPYC).", "r²SCAN+rVV10 levels of a slab (136 atoms): 148 s on 16 vCPUs (AMD EPYC)."]}